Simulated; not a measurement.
{"material": "YSe on BAs(001)", "family": "metallic compounds on III–V and II–VI semiconductors", "design": {"semiconductor": "BAs", "face": "(001)", "contact": "YSe"}, "name": "YSe on BAs(001)", "semiconductor": "BAs", "semiconductor_face": "(001)", "contact": "YSe", "contact_structure": "relaxed from COD 1538958", "contact_space_group": "Fm-3m", "spin": "none, so any magnetic order is left out", "terminating_element": null, "segregated_element": null, "method": "Periodic cells of alternating semiconductor and contact, each with two interfaces and its own orientation of the contact, which takes the strain. The learned potential PET-MAD chose each cell's endings and arrangement. Our DFT code then relaxed all but the semiconductor's middle in r²SCAN (PAW, 480 eV). A barrier joins r²SCAN's Fermi level to the bulk's HSE06 band edges through the electrostatic potential in that middle, with spin–orbit coupling in the valence edge. It and the interface energy are means of the cell's two interfaces. The interface energy is against the bulk semiconductor and the strained contact, whose strain energy is the learned potential's, at the chemical potentials given, which are in the middle of any range that is left free, and against the pure element for any added atoms. That with no reservoir has each cell at the potentials that favour it least, of those that the two crystals allow. A relaxation has settled once its forces are under 0.12 eV/Å and the next step promises under 0.03 eV, or once they are under 0.35 eV/Å and two steps have gained under 0.03 eV.", "check_against_measurements": {"summary": "This method failed its comparison with measurements on such contacts. Against 47 published barriers of cleanly laid contacts on III–V crystals, nearly all pure metals and two on an antimony-covered face, it was 0.30 eV off (root mean square), and 0.19 eV too low on average. The difference between two contacts on one crystal was 0.22 eV off, which is worse than the 0.17 eV of predicting none, though the difference between two semiconductors under one metal did beat that. These compounds, the ordered alloys and interface energies are unchecked. So these values are this method's, and aren't known to be a real contact's.", "properties": {}}, "notes": ["arsenic's chemical potential is against its layers as r²SCAN relaxed them, which lie much further apart than in grey arsenic", "every interface is clean and at 0 K; the search lets the outer 3 to 4 Å of each crystal mix, which for a reactive metal can take up most or all of the contact, as that may be only 11 Å thick", "the search is short and can miss the lowest arrangement, and the barriers have no image lowering or band bending", "the k-mesh is shifted to leave out the zone's centre, so states at a band's very edge aren't sampled; a negative barrier means that the Fermi level lies in the band, and its size is rough", "VASP supplied the band edges' small steps from the k-mesh to the true extrema, and the spin–orbit shift"], "caution": "Some of these results are doubtful; see the notes after them.", "electron_barrier_eV": 1.62, "hole_barrier_eV": 0.14, "hse06_band_gap_eV": 1.76, "interface_energy_J_per_m2": 0.06, "interface_energy_with_no_reservoir_J_per_m2": 0.37, "values_are": "means over the cells", "cells_without_a_result": 0, "barrier_standard_error_eV": 0.11, "barrier_standard_error_is": "from the difference between a cell's two interfaces", "chemical_potentials_against_the_elements_eV": {"B": -0.1, "As": -0.1, "Y": -2.03, "Se": -2.03}, "cells": [{"contact_face": "(111)", "contact_strains_percent": [-0.3, -4.0], "area_angstrom2": 68.7, "formula": "As60B54Se20Y20", "electron_barrier_eV": 1.59, "hole_barrier_eV": 0.17, "interface_energy_J_per_m2": -0.05, "rough_electron_barriers_at_the_semiconductors_upper_and_lower_faces_from_the_field_in_its_middle_eV": [1.37, 1.81], "k_mesh": [4, 4, 1], "largest_force_eV_per_angstrom": 0.084, "relaxation_settled": true, "thickest_mixed_layer_angstrom": 0.0, "contact_atoms": 40, "contact_atoms_over_3.6_angstrom_from_the_semiconductors": 34, "structure_from_the_learned_potential": {"lattice_angstrom": [[-6.769, 0.0, 0.0], [-3.384, -10.154, 0.0], [-0.543, 4.045, 39.039]], "species": ["Se", "Se", "Se", "Se", "Se", "Y", "Y", "As", "As", "As", "As", "As", "As", "B", "B", "B", "B", "B", "B", "As", "As", "As", "As", "As", "As", "B", "B", "B", "B", "B", "B", "As", "As", "As", "As", "As", "As", "B", "B", "B", "B", "B", "B", "As", "As", "As", "As", "As", "As", "B", "B", "B", "B", "B", "B", "As", "As", "As", "As", "As", "As", "B", "B", "B", "B", "B", "B", "As", "As", "As", "As", "As", "As", "B", "B", "B", "B", "B", "B", "As", "As", "As", "As", "As", "As", "B", "B", "B", "B", "B", "B", "As", "As", "As", "As", "As", "As", "B", "B", "B", "B", "B", "B", "As", "As", "As", "As", "As", "As", "B", "B", "B", "B", "B", "B", "As", "As", "As", "As", "As", "As", "Y", "Y", "Y", "Se", "Se", "Se", "Se", "Se", "Y", "Y", "Y", "Y", "Y", "Se", "Se", "Se", "Se", "Se", "Y", "Y", "Y", "Y", "Y", "Se", "Se", "Se", "Se", "Se", "Y", "Y", "Y", "Y", "Y"], "cartesian_positions_angstrom": [[-9.276, -7.405, -14.942], [-5.889, -9.512, -14.938], [-5.845, -1.365, -14.904], [-5.851, -5.404, -14.909], [-2.519, -3.384, -14.945], [-3.408, -5.425, -12.867], [-3.409, -1.337, -12.864], [-5.023, -3.383, -11.509], [-1.75, -3.388, -11.491], [-5.09, -7.199, -11.34], [-8.472, -9.716, -11.339], [-8.44, -7.164, -11.325], [-5.054, -9.751, -11.326], [-6.77, -3.382, -10.343], [-3.386, -3.382, -10.209], [-6.763, -6.859, -10.145], [-3.377, -10.058, -10.144], [-3.385, -6.864, -10.116], [-6.768, -10.053, -10.114], [-6.765, -1.691, -9.077], [-6.765, -5.071, -9.076], [-3.386, -1.676, -9.01], [-3.387, -5.087, -9.01], [-3.383, -8.467, -8.842], [-6.768, -8.448, -8.842], [-1.679, -1.68, -7.828], [-8.448, -5.083, -7.828], [-5.089, -1.681, -7.823], [-5.089, -5.082, -7.822], [-5.076, -8.46, -7.688], [-8.46, -8.459, -7.687], [-1.687, -3.381, -6.625], [-5.08, -3.381, -6.622], [-1.686, -0.023, -6.562], [-5.081, -6.742, -6.562], [-8.456, -6.741, -6.562], [-5.081, -0.022, -6.561], [-6.769, -6.752, -5.367], [-6.769, -3.384, -5.406], [-3.384, -6.748, -5.374], [-3.384, -3.383, -5.412], [-3.384, -0.018, -5.373], [-6.769, -0.014, -5.366], [-6.769, -5.064, -4.186], [-6.769, -1.702, -4.186], [-3.384, -5.063, -4.189], [-3.384, -1.702, -4.189], [-6.768, -8.462, -4.19], [-3.384, -8.457, -4.191], [-5.077, -8.461, -2.992], [-5.077, -5.077, -2.992], [-8.461, -8.461, -2.992], [-8.461, -5.077, -2.992], [-1.692, -1.692, -2.992], [-5.077, -1.692, -2.992], [-5.077, -6.769, -1.795], [-5.077, -3.384, -1.795], [-8.461, -6.769, -1.795], [-1.692, -3.384, -1.795], [-5.077, -10.154, -1.795], [-8.461, -10.154, -1.795], [-6.769, 0.0, -0.598], [-3.384, -6.769, -0.598], [-3.384, 0.0, -0.598], [-6.769, -6.769, -0.598], [-6.769, -3.384, -0.598], [-3.384, -3.384, -0.598], [-3.384, -8.461, 0.598], [-3.384, -5.077, 0.598], [-6.769, -8.461, 0.598], [-6.769, -5.077, 0.598], [-6.769, -1.692, 0.598], [-3.384, -1.692, 0.598], [-5.077, -1.692, 1.795], [-8.461, -8.461, 1.795], [-1.692, -1.692, 1.795], [-5.077, -8.461, 1.795], [-5.077, -5.077, 1.795], [-8.461, -5.077, 1.795], [-5.077, 0.0, 2.992], [-8.461, -6.769, 2.992], [-1.692, 0.0, 2.992], [-5.077, -6.769, 2.992], [-5.077, -3.384, 2.992], [-1.692, -3.384, 2.992], [-3.383, -3.387, 4.186], [-3.386, 0.002, 4.185], [-6.771, -3.386, 4.189], [-6.769, -0.003, 4.188], [-3.386, -6.775, 4.185], [-6.769, -6.769, 4.188], [-3.381, -1.689, 5.376], [-6.771, -8.46, 5.386], [-6.771, -1.693, 5.387], [-3.387, -8.466, 5.387], [-3.382, -5.084, 5.377], [-6.771, -5.079, 5.388], [-5.069, -1.694, 6.571], [-5.069, -5.08, 6.572], [-5.08, -8.477, 6.586], [-8.465, -8.452, 6.585], [-1.699, -1.689, 6.586], [-1.699, -5.085, 6.586], [-5.073, -6.778, 7.757], [-5.062, -3.387, 7.754], [-8.456, -10.15, 7.757], [-1.712, -3.387, 7.765], [-8.471, -6.764, 7.798], [-1.701, -0.01, 7.799], [-6.775, -3.387, 8.915], [-6.743, -0.0, 8.972], [-6.743, -6.774, 8.972], [-3.418, -6.767, 9.004], [-3.383, -3.387, 9.003], [-3.418, -0.009, 9.006], [-6.716, -1.728, 10.144], [-6.721, -5.049, 10.144], [-3.369, -8.473, 10.213], [-6.752, -8.457, 10.214], [-3.466, -5.072, 10.242], [-3.465, -1.706, 10.246], [-1.616, -0.076, 11.781], [-8.39, -6.704, 11.783], [-5.286, -3.396, 12.008], [-6.605, -1.377, 13.868], [-6.601, -5.426, 13.865], [-3.214, -3.4, 13.953], [-6.608, -9.474, 14.018], [-3.222, -7.488, 14.018], [-7.676, -7.432, 15.665], [-4.332, -5.427, 15.621], [-7.725, -3.405, 15.605], [-4.332, -1.378, 15.622], [-4.295, -9.526, 15.666], [-2.042, -5.417, 17.325], [-5.436, -3.397, 17.315], [-2.043, -1.386, 17.328], [-8.776, -9.486, 17.338], [-5.387, -7.464, 17.338], [-6.497, -9.494, 19.004], [-3.109, -7.458, 19.018], [-6.509, -5.429, 18.993], [-3.143, -3.408, 18.996], [-6.512, -1.369, 19.006], [-7.582, -7.45, 20.752], [-4.231, -5.422, 20.748], [-7.619, -3.409, 20.739], [-4.212, -1.375, 20.747], [-4.228, -9.49, 20.732], [-1.894, -1.371, 22.501], [-8.745, -9.494, 22.475], [-5.273, -7.461, 22.508], [-1.964, -5.436, 22.534], [-5.351, -3.398, 22.531]]}, "structure_relaxed_in_r2scan": {"lattice_angstrom": [[-6.769, 0.0, 0.0], [-3.384, -10.154, 0.0], [-0.538, 4.044, 39.004]], "species": ["Se", "Se", "Se", "Se", "Se", "Y", "Y", "As", "As", "As", "As", "As", "As", "B", "B", "B", "B", "B", "B", "As", "As", "As", "As", "As", "As", "B", "B", "B", "B", "B", "B", "As", "As", "As", "As", "As", "As", "B", "B", "B", "B", "B", "B", "As", "As", "As", "As", "As", "As", "B", "B", "B", "B", "B", "B", "As", "As", "As", "As", "As", "As", "B", "B", "B", "B", "B", "B", "As", "As", "As", "As", "As", "As", "B", "B", "B", "B", "B", "B", "As", "As", "As", "As", "As", "As", "B", "B", "B", "B", "B", "B", "As", "As", "As", "As", "As", "As", "B", "B", "B", "B", "B", "B", "As", "As", "As", "As", "As", "As", "B", "B", "B", "B", "B", "B", "As", "As", "As", "As", "As", "As", "Y", "Y", "Y", "Se", "Se", "Se", "Se", "Se", "Y", "Y", "Y", "Y", "Y", "Se", "Se", "Se", "Se", "Se", "Y", "Y", "Y", "Y", "Y", "Se", "Se", "Se", "Se", "Se", "Y", "Y", "Y", "Y", "Y"], "cartesian_positions_angstrom": [[-9.29, -7.394, -14.927], [-5.902, -9.52, -14.927], [-5.859, -1.367, -14.914], [-5.862, -5.395, -14.912], [-2.527, -3.382, -14.948], [-3.408, -5.404, -12.846], [-3.406, -1.362, -12.844], [-5.035, -3.376, -11.508], [-1.74, -3.388, -11.49], [-5.09, -7.182, -11.352], [-8.476, -9.738, -11.355], [-8.439, -7.145, -11.343], [-5.055, -9.77, -11.339], [-6.768, -3.383, -10.329], [-3.388, -3.382, -10.217], [-6.76, -6.861, -10.151], [-3.378, -10.057, -10.151], [-3.382, -6.858, -10.134], [-6.772, -10.06, -10.134], [-6.765, -1.681, -9.071], [-6.764, -5.084, -9.071], [-3.387, -1.671, -9.01], [-3.387, -5.094, -9.01], [-3.382, -8.462, -8.856], [-6.768, -8.456, -8.856], [-1.683, -1.68, -7.826], [-8.45, -5.085, -7.827], [-5.086, -1.681, -7.821], [-5.084, -5.085, -7.82], [-5.075, -8.46, -7.696], [-8.459, -8.459, -7.695], [-1.685, -3.383, -6.628], [-5.082, -3.383, -6.625], [-1.685, -0.022, -6.567], [-5.082, -6.745, -6.566], [-8.456, -6.744, -6.567], [-5.081, -0.021, -6.566], [-6.769, -6.756, -5.37], [-6.769, -3.384, -5.409], [-3.384, -6.75, -5.377], [-3.383, -3.384, -5.416], [-3.384, -0.018, -5.377], [-6.768, -0.011, -5.37], [-6.769, -5.067, -4.189], [-6.769, -1.701, -4.189], [-3.385, -5.065, -4.192], [-3.384, -1.703, -4.192], [-6.769, -8.464, -4.192], [-3.384, -8.457, -4.192], [-5.077, -8.461, -2.992], [-5.077, -5.077, -2.992], [-8.461, -8.461, -2.992], [-8.461, -5.077, -2.992], [-1.692, -1.692, -2.992], [-5.077, -1.692, -2.992], [-5.077, -6.769, -1.795], [-5.077, -3.384, -1.795], [-8.461, -6.769, -1.795], [-1.692, -3.384, -1.795], [-5.077, -10.154, -1.795], [-8.461, -10.154, -1.795], [-6.769, 0.0, -0.598], [-3.384, -6.769, -0.598], [-3.384, 0.0, -0.598], [-6.769, -6.769, -0.598], [-6.769, -3.384, -0.598], [-3.384, -3.384, -0.598], [-3.384, -8.461, 0.598], [-3.384, -5.077, 0.598], [-6.769, -8.461, 0.598], [-6.769, -5.077, 0.598], [-6.769, -1.692, 0.598], [-3.384, -1.692, 0.598], [-5.077, -1.692, 1.795], [-8.461, -8.461, 1.795], [-1.692, -1.692, 1.795], [-5.077, -8.461, 1.795], [-5.077, -5.077, 1.795], [-8.461, -5.077, 1.795], [-5.077, 0.0, 2.992], [-8.461, -6.769, 2.992], [-1.692, 0.0, 2.992], [-5.077, -6.769, 2.992], [-5.077, -3.384, 2.992], [-1.692, -3.384, 2.992], [-3.384, -3.385, 4.189], [-3.385, 0.003, 4.19], [-6.769, -3.385, 4.193], [-6.768, -0.001, 4.192], [-3.385, -6.774, 4.19], [-6.768, -6.77, 4.192], [-3.382, -1.687, 5.378], [-6.77, -8.46, 5.395], [-6.768, -1.69, 5.387], [-3.385, -8.465, 5.395], [-3.382, -5.085, 5.378], [-6.768, -5.081, 5.387], [-5.068, -1.693, 6.58], [-5.068, -5.08, 6.58], [-5.078, -8.468, 6.602], [-8.462, -8.458, 6.602], [-1.696, -1.688, 6.582], [-1.696, -5.084, 6.583], [-5.069, -6.767, 7.783], [-5.057, -3.386, 7.763], [-8.452, -10.16, 7.782], [-1.707, -3.386, 7.751], [-8.468, -6.762, 7.803], [-1.699, -0.011, 7.803], [-6.784, -3.388, 8.916], [-6.736, -0.005, 9.002], [-6.736, -6.77, 9.005], [-3.417, -6.758, 9.04], [-3.36, -3.387, 9.003], [-3.417, -0.018, 9.041], [-6.732, -1.742, 10.142], [-6.727, -5.033, 10.143], [-3.351, -8.475, 10.21], [-6.735, -8.455, 10.213], [-3.441, -5.045, 10.25], [-3.437, -1.73, 10.252], [-1.618, -0.06, 11.714], [-8.397, -6.716, 11.71], [-5.303, -3.391, 11.996], [-6.615, -1.367, 13.868], [-6.614, -5.432, 13.867], [-3.223, -3.398, 13.942], [-6.608, -9.488, 13.973], [-3.22, -7.47, 13.974], [-7.685, -7.46, 15.622], [-4.329, -5.441, 15.595], [-7.731, -3.402, 15.577], [-4.328, -1.361, 15.598], [-4.307, -9.498, 15.622], [-2.039, -5.429, 17.288], [-5.44, -3.398, 17.272], [-2.037, -1.379, 17.288], [-8.801, -9.487, 17.306], [-5.41, -7.463, 17.305], [-6.515, -9.504, 18.965], [-3.129, -7.454, 18.988], [-6.508, -5.42, 18.973], [-3.142, -3.399, 18.964], [-6.511, -1.378, 18.992], [-7.594, -7.45, 20.734], [-4.224, -5.416, 20.739], [-7.616, -3.418, 20.733], [-4.215, -1.381, 20.736], [-4.231, -9.489, 20.713], [-1.893, -1.372, 22.484], [-8.742, -9.494, 22.471], [-5.277, -7.46, 22.491], [-1.964, -5.414, 22.546], [-5.353, -3.407, 22.538]]}}, {"contact_face": "(110)", "contact_strains_percent": [1.8, -4.0], "area_angstrom2": 68.7, "formula": "As61B54Se21Y19", "electron_barrier_eV": 1.64, "hole_barrier_eV": 0.12, "interface_energy_J_per_m2": 0.16, "rough_electron_barriers_at_the_semiconductors_upper_and_lower_faces_from_the_field_in_its_middle_eV": [1.7, 1.59], "k_mesh": [4, 4, 1], "largest_force_eV_per_angstrom": 0.102, "relaxation_settled": true, "thickest_mixed_layer_angstrom": 0.2, "contact_atoms": 40, "contact_atoms_over_3.6_angstrom_from_the_semiconductors": 35, "structure_from_the_learned_potential": {"lattice_angstrom": [[6.769, 0.0, 0.0], [0.0, 10.154, 0.0], [0.332, -2.473, 41.685]], "species": ["Se", "Se", "Se", "Y", "Y", "Y", "Se", "Se", "Se", "Y", "As", "Y", "As", "As", "As", "As", "As", "As", "B", "B", "B", "B", "B", "B", "As", "As", "As", "As", "As", "As", "B", "B", "B", "B", "B", "B", "As", "As", "As", "As", "As", "As", "B", "B", "B", "B", "B", "B", "As", "As", "As", "As", "As", "As", "B", "B", "B", "B", "B", "B", "As", "As", "As", "As", "As", "As", "B", "B", "B", "B", "B", "B", "As", "As", "As", "As", "As", "As", "B", "B", "B", "B", "B", "B", "As", "As", "As", "As", "As", "As", "B", "B", "B", "B", "B", "B", "As", "As", "As", "As", "As", "As", "B", "B", "B", "B", "B", "B", "As", "As", "As", "As", "As", "As", "B", "B", "B", "B", "B", "B", "As", "As", "As", "As", "As", "As", "Y", "Y", "Se", "Se", "Se", "Y", "Y", "Y", "Se", "Se", "Se", "Y", "Y", "Y", "Se", "Se", "Se", "Y", "Y", "Y", "Se", "Se", "Se", "Y", "Y", "Y", "Se", "Se", "Se"], "cartesian_positions_angstrom": [[3.139, 7.624, -17.582], [5.468, 4.192, -17.58], [0.956, 0.836, -17.562], [5.448, 9.291, -17.303], [0.917, 5.915, -17.138], [3.224, 2.51, -17.113], [6.225, 7.423, -15.434], [4.433, 0.816, -15.352], [2.218, 4.329, -15.293], [4.752, 8.866, -13.544], [1.684, 8.813, -12.978], [3.351, 4.72, -12.758], [5.036, 6.792, -11.532], [1.687, 6.769, -11.509], [5.103, 2.934, -11.362], [1.674, 2.919, -11.361], [5.105, 0.411, -11.294], [1.734, 0.337, -11.181], [6.74, 6.766, -10.32], [3.383, 6.807, -10.263], [6.768, 3.267, -10.16], [3.386, 3.272, -10.144], [6.763, 0.094, -10.091], [3.442, 0.091, -10.072], [0.007, 5.065, -9.09], [3.37, 5.074, -9.056], [6.762, 8.451, -9.045], [3.391, 8.467, -9.004], [0.008, 1.703, -8.829], [3.394, 1.706, -8.815], [5.082, 5.071, -7.85], [1.682, 5.067, -7.838], [1.685, 8.466, -7.819], [5.084, 8.458, -7.81], [1.695, 1.703, -7.676], [5.088, 1.702, -7.675], [1.691, 6.765, -6.625], [5.08, 6.761, -6.623], [1.69, 10.131, -6.56], [5.08, 3.421, -6.563], [5.079, 10.129, -6.559], [1.692, 3.419, -6.557], [3.384, -0.019, -5.372], [3.386, 3.41, -5.372], [3.384, 6.765, -5.413], [0.0, -0.015, -5.367], [0.0, 3.41, -5.369], [0.001, 6.764, -5.41], [3.385, 1.695, -4.194], [3.385, 5.09, -4.186], [3.385, 8.449, -4.189], [0.0, 1.696, -4.191], [0.001, 5.091, -4.184], [0.0, 8.45, -4.188], [5.077, 8.461, -2.992], [5.077, 1.692, -2.992], [5.077, 5.077, -2.992], [1.692, 8.461, -2.992], [1.692, 1.692, -2.992], [1.692, 5.077, -2.992], [5.077, 0.0, -1.795], [5.077, 3.384, -1.795], [5.077, 6.769, -1.795], [1.692, 0.0, -1.795], [1.692, 3.384, -1.795], [1.692, 6.769, -1.795], [0.0, 6.769, -0.598], [0.0, 0.0, -0.598], [0.0, 3.384, -0.598], [3.384, 6.769, -0.598], [3.384, 0.0, -0.598], [3.384, 3.384, -0.598], [0.0, 8.461, 0.598], [0.0, 1.692, 0.598], [0.0, 5.077, 0.598], [3.384, 8.461, 0.598], [3.384, 1.692, 0.598], [3.384, 5.077, 0.598], [1.692, 5.077, 1.795], [1.692, 8.461, 1.795], [1.692, 1.692, 1.795], [5.077, 5.077, 1.795], [5.077, 8.461, 1.795], [5.077, 1.692, 1.795], [1.692, 6.769, 2.992], [1.692, 0.0, 2.992], [1.692, 3.384, 2.992], [5.077, 6.769, 2.992], [5.077, 0.0, 2.992], [5.077, 3.384, 2.992], [3.372, 3.379, 4.185], [3.372, 6.772, 4.188], [3.376, -0.0, 4.184], [0.012, 3.38, 4.187], [0.011, 6.772, 4.189], [0.007, -0.001, 4.189], [3.366, 5.072, 5.374], [3.368, 8.47, 5.387], [3.368, 1.686, 5.385], [0.018, 5.074, 5.377], [0.014, 8.466, 5.391], [0.017, 1.688, 5.39], [5.074, 5.072, 6.511], [5.074, 1.691, 6.54], [5.072, 8.457, 6.55], [1.693, 8.48, 6.629], [1.693, 5.076, 6.622], [1.696, 1.674, 6.636], [5.068, 3.401, 7.689], [5.062, 6.736, 7.689], [5.072, 0.008, 7.716], [1.698, 6.79, 7.818], [1.697, 3.365, 7.831], [1.695, 0.003, 7.907], [6.709, 6.768, 8.918], [6.698, 3.364, 8.951], [3.435, 6.763, 8.968], [3.456, 3.379, 8.983], [6.675, 0.021, 9.021], [3.48, 0.015, 9.026], [6.665, 5.075, 10.115], [6.376, 8.439, 10.141], [3.775, 8.438, 10.18], [3.733, 1.716, 10.222], [3.48, 5.079, 10.218], [6.38, 1.715, 10.224], [1.596, 3.336, 11.688], [5.213, 6.693, 12.001], [0.129, 5.109, 13.82], [2.311, 1.79, 13.931], [4.701, 8.478, 14.046], [3.49, 0.08, 15.73], [1.228, 3.451, 15.806], [5.815, 6.791, 15.878], [3.516, 5.124, 16.106], [5.753, 1.749, 16.137], [1.272, 8.509, 16.144], [0.125, 0.053, 18.091], [2.404, 6.808, 18.101], [4.634, 3.438, 18.099], [2.381, 1.744, 18.004], [4.637, 8.525, 18.023], [0.143, 5.11, 18.057], [3.509, 0.068, 20.13], [5.772, 6.827, 20.127], [1.275, 3.416, 20.137], [5.77, 1.747, 20.134], [1.262, 8.516, 20.112], [3.522, 5.122, 20.135], [0.149, 0.04, 22.15], [2.381, 6.831, 22.135], [4.64, 3.436, 22.176], [2.399, 1.736, 22.283], [4.635, 8.535, 22.229], [0.14, 5.109, 22.225]]}, "structure_relaxed_in_r2scan": {"lattice_angstrom": [[6.769, 0.0, 0.0], [0.0, 10.154, 0.0], [0.311, -2.452, 41.713]], "species": ["Se", "Se", "Se", "Y", "Y", "Y", "Se", "Se", "Se", "Y", "As", "Y", "As", "As", "As", "As", "As", "As", "B", "B", "B", "B", "B", "B", "As", "As", "As", "As", "As", "As", "B", "B", "B", "B", "B", "B", "As", "As", "As", "As", "As", "As", "B", "B", "B", "B", "B", "B", "As", "As", "As", "As", "As", "As", "B", "B", "B", "B", "B", "B", "As", "As", "As", "As", "As", "As", "B", "B", "B", "B", "B", "B", "As", "As", "As", "As", "As", "As", "B", "B", "B", "B", "B", "B", "As", "As", "As", "As", "As", "As", "B", "B", "B", "B", "B", "B", "As", "As", "As", "As", "As", "As", "B", "B", "B", "B", "B", "B", "As", "As", "As", "As", "As", "As", "B", "B", "B", "B", "B", "B", "As", "As", "As", "As", "As", "As", "Y", "Y", "Se", "Se", "Se", "Y", "Y", "Y", "Se", "Se", "Se", "Y", "Y", "Y", "Se", "Se", "Se", "Y", "Y", "Y", "Se", "Se", "Se", "Y", "Y", "Y", "Se", "Se", "Se"], "cartesian_positions_angstrom": [[3.164, 7.597, -17.609], [5.482, 4.176, -17.597], [0.976, 0.817, -17.573], [5.465, 9.275, -17.345], [0.947, 5.888, -17.185], [3.244, 2.484, -17.117], [6.275, 7.407, -15.479], [4.416, 0.757, -15.368], [2.27, 4.335, -15.318], [4.885, 8.835, -13.566], [1.671, 8.794, -13.002], [3.346, 4.732, -12.794], [5.019, 6.794, -11.531], [1.676, 6.798, -11.497], [5.092, 2.956, -11.385], [1.67, 2.93, -11.385], [5.086, 0.394, -11.304], [1.723, 0.324, -11.207], [6.728, 6.765, -10.315], [3.368, 6.821, -10.259], [6.765, 3.263, -10.176], [3.377, 3.276, -10.161], [6.756, 0.096, -10.104], [3.427, 0.104, -10.08], [0.001, 5.055, -9.09], [3.36, 5.077, -9.055], [6.752, 8.457, -9.044], [3.388, 8.483, -9.004], [0.002, 1.701, -8.839], [3.391, 1.71, -8.83], [5.075, 5.069, -7.854], [1.678, 5.067, -7.834], [1.681, 8.472, -7.818], [5.078, 8.47, -7.807], [1.693, 1.703, -7.68], [5.082, 1.703, -7.679], [1.685, 6.768, -6.626], [5.078, 6.764, -6.628], [1.685, 10.134, -6.559], [5.078, 3.42, -6.566], [5.079, 10.134, -6.556], [1.687, 3.417, -6.56], [3.382, -0.016, -5.372], [3.384, 3.408, -5.374], [3.383, 6.764, -5.415], [-0.002, -0.011, -5.365], [-0.002, 3.409, -5.37], [-0.002, 6.766, -5.41], [3.384, 1.695, -4.192], [3.384, 5.088, -4.188], [3.384, 8.45, -4.191], [-0.001, 1.697, -4.188], [-0.0, 5.089, -4.185], [-0.001, 8.451, -4.189], [5.077, 8.461, -2.992], [5.077, 1.692, -2.992], [5.077, 5.077, -2.992], [1.692, 8.461, -2.992], [1.692, 1.692, -2.992], [1.692, 5.077, -2.992], [5.077, 0.0, -1.795], [5.077, 3.384, -1.795], [5.077, 6.769, -1.795], [1.692, 0.0, -1.795], [1.692, 3.384, -1.795], [1.692, 6.769, -1.795], [0.0, 6.769, -0.598], [0.0, 0.0, -0.598], [0.0, 3.384, -0.598], [3.384, 6.769, -0.598], [3.384, 0.0, -0.598], [3.384, 3.384, -0.598], [0.0, 8.461, 0.598], [0.0, 1.692, 0.598], [0.0, 5.077, 0.598], [3.384, 8.461, 0.598], [3.384, 1.692, 0.598], [3.384, 5.077, 0.598], [1.692, 5.077, 1.795], [1.692, 8.461, 1.795], [1.692, 1.692, 1.795], [5.077, 5.077, 1.795], [5.077, 8.461, 1.795], [5.077, 1.692, 1.795], [1.692, 6.769, 2.992], [1.692, 0.0, 2.992], [1.692, 3.384, 2.992], [5.077, 6.769, 2.992], [5.077, 0.0, 2.992], [5.077, 3.384, 2.992], [3.372, 3.38, 4.186], [3.372, 6.774, 4.19], [3.378, -0.001, 4.186], [0.013, 3.38, 4.188], [0.012, 6.773, 4.191], [0.006, -0.002, 4.191], [3.365, 5.074, 5.372], [3.37, 8.47, 5.39], [3.371, 1.685, 5.384], [0.018, 5.074, 5.375], [0.011, 8.466, 5.395], [0.016, 1.688, 5.389], [5.075, 5.073, 6.512], [5.075, 1.694, 6.546], [5.07, 8.455, 6.555], [1.694, 8.484, 6.631], [1.692, 5.076, 6.618], [1.698, 1.672, 6.626], [5.067, 3.408, 7.698], [5.059, 6.735, 7.705], [5.073, 0.002, 7.728], [1.697, 6.788, 7.812], [1.701, 3.36, 7.815], [1.698, 0.009, 7.901], [6.713, 6.786, 8.932], [6.702, 3.359, 8.951], [3.426, 6.773, 8.985], [3.456, 3.376, 8.992], [6.677, 0.02, 9.032], [3.483, 0.011, 9.037], [6.696, 5.078, 10.101], [6.439, 8.441, 10.184], [3.721, 8.433, 10.217], [3.731, 1.721, 10.24], [3.444, 5.077, 10.231], [6.373, 1.721, 10.236], [1.531, 3.39, 11.799], [5.247, 6.644, 12.009], [0.139, 5.106, 13.84], [2.394, 1.861, 13.939], [4.645, 8.416, 14.013], [3.506, 0.068, 15.71], [1.241, 3.448, 15.841], [5.811, 6.806, 15.888], [3.524, 5.127, 16.133], [5.761, 1.746, 16.125], [1.279, 8.515, 16.131], [0.131, 0.054, 18.091], [2.4, 6.819, 18.115], [4.643, 3.433, 18.116], [2.395, 1.733, 17.98], [4.638, 8.529, 17.988], [0.142, 5.118, 18.022], [3.52, 0.053, 20.124], [5.782, 6.817, 20.128], [1.264, 3.436, 20.128], [5.783, 1.738, 20.137], [1.257, 8.524, 20.12], [3.525, 5.126, 20.136], [0.15, 0.041, 22.162], [2.38, 6.828, 22.136], [4.641, 3.435, 22.16], [2.404, 1.728, 22.304], [4.631, 8.538, 22.257], [0.142, 5.106, 22.254]]}}], "notes_on_the_results": {"notes": ["in cells 1 and 2 the two interfaces together are rich in the semiconductor's anions, as the search could choose among a face's endings and add atoms; a real contact with fewer to draw on could have another barrier", "at hole barriers under 0.23 eV the Fermi level is inside r²SCAN's own valence band, whose holes may hold the barrier up", "a negative interface energy may mean that the two crystals gain by reacting, or may come from where a free chemical potential was put in its range. The barrier is that of the arrangements found, and another search could give a different one", "the search could add or remove atoms at the chemical potentials given, as if from a reservoir, and the interface energy includes what that gained; had the two crystals been their only source, with pure elements left over, the same cells would give 0.37 J/m², or less if those elements reacted in turn"]}, "run_times": ["structure search with the learned potential PET-MAD, 2 runs (154 to 155 atoms): 833 to 861 s each on 16 vCPUs (AMD EPYC).", "r²SCAN relaxation in our DFT code, 2 runs (154 to 155 atoms): 149 to 154 s each on 16 vCPUs (AMD EPYC).", "r²SCAN single point in our DFT code (154 atoms): 992 s on 16 vCPUs (AMD EPYC).", "r²SCAN single point in our DFT code (155 atoms): 264 s on 16 vCPUs (AMD EPYC)."]}